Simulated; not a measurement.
{"formula": "Zr2Rh2Sn", "space_group": "P4/mbm", "property": "Mössbauer parameters", "of": {"nucleus": "119Sn"}, "method": {"name": "r²SCAN", "program": "dft", "known_error": "In our tests its isomer shifts missed 27 measured ones by 0.12 mm/s on average, and its splittings were typically a quarter off, and too large for tin(II)."}, "notes": ["The parameters are for atoms at rest. Velocities are for the γ ray of 23.87 keV. The splitting has the sign of eQVzz, for the excited level's tabulated quadrupole moment Q of −132 mb (Stone, IAEA, INDC(NDS)-0833, 2021).", "The isomer shift is against CaSnO₃ or SnO₂, from the density at the nucleus by a straight line that is fitted to the measured shifts of 27 sites. How well it ranks similar crystals hasn't been tested.", "Spin–orbit coupling is left out, which can move the gradients at and beside Sn. In our tests it moved some heavy elements' by next to nothing, and Bi's in Bi₂Se₃ by over half."], "structure": {"cell": {"a": 7.537, "c": 3.284}, "sites": [["Zr", "4g", 0.1681, 0.6681, 0], ["Rh", "4h", 0.3694, 0.8694, 0.5], ["Sn", "2b", 0, 0, 0.5]], "relaxed_in": "r²SCAN", "starting_structure": "a calculated one from the Alexandria database"}, "values": {"sites": {"Sn": {"isomer_shift_mm_per_s": 1.66, "quadrupole_splitting_mm_per_s": -0.9, "Vzz_1e21_V_per_m2": 10.8, "asymmetry": 0, "Vzz_axis": "along c (towards a neighbouring Sn)"}}}, "ground_state": {"method": "r²SCAN", "program": "dft", "energy_above_hull_meV_per_atom": 30, "magnetic_order": "none"}, "notes_on_the_results": {"notes": ["By Löwdin's projections, Sn's valence shell holds 1.38 s and 2.96 p electrons, of which the p orbital along the axis of Vzz holds 0.88 electrons, and the two across it 1.04 each on average. These counts move charge from anions to cations, so they compare only between sites with like neighbours, and to about 0.03 electron. In our tests an imbalance of under 0.2 electron followed the gradient poorly. In a few test crystals an s electron was worth about +3.6 mm/s of shift, and a p electron −0.4."]}, "run_times": {"this_property": ["r²SCAN single point with electric field gradients (10 atoms, 2,106 k-points): 18 s on 16 vCPUs (AMD EPYC).", "r²SCAN single point with electric field gradients (10 atoms, 980 k-points): 31 s on 4 vCPUs (AMD EPYC).", "r²SCAN single point (10 atoms, 500 k-points): 28 s on 4 vCPUs (AMD EPYC).", "Together these used 8.7 vCPU-minutes."]}}